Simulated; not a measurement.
{"formula": "Sc2RhIr", "space_group": "P4/mmm", "property": "plasma frequency and Fermi velocity", "method": {"name": "r²SCAN", "program": "The DFT code and BoltzTraP2 26.3.1", "known_error": "In our tests on 28 metals, its plasma frequencies missed the measured ones by 13% in the median and were mostly too high, most of all in the magnets Fe and FeSn, at 1.7 and 2.6 times the measured."}, "notes": ["BoltzTraP2 interpolated the bands from 4851 irreducible k-points. The sums over the Fermi surface are at 300 K, without spin–orbit coupling. The plasma frequency is Drude's, unscreened. All electrons are taken to have one mean free path λ, which isn't calculated. Correlations that make electrons heavier are left out."], "values": {"plasma_frequency_eV": 3.5, "rms_fermi_velocity_1e5_m_per_s": 5.58, "resistivity_times_mean_free_path_1e-16_ohm_m2": 25.2, "lowest_plasma_frequency_eV": 3.33, "highest_plasma_frequency_eV": 3.83, "resistivity_times_mean_free_path_along_best_axis_1e-16_ohm_m2": 21.1, "resistivity_times_mean_free_path_along_worst_axis_1e-16_ohm_m2": 27.9}, "structure": {"cell": {"a": 3.208, "c": 6.432}, "sites": [["Sc", "2g", 0, 0, 0.2494], ["Rh", "1c", 0.5, 0.5, 0], ["Ir", "1d", 0.5, 0.5, 0.5]], "relaxed_in": "r²SCAN", "starting_structure": "a calculated one from the Open Quantum Materials Database"}, "ground_state": {"method": "r²SCAN", "program": "dft", "energy_above_hull_meV_per_atom": 11, "magnetic_order": "none"}, "notes_on_the_results": {"notes": ["The plasma frequency is 3.33 eV in the ab plane and 3.83 along c, with a root mean square of 3.50. On their own k-mesh, these sums have 0.25 states per eV and atom at the Fermi level.", "The resistivity times λ is 27.9 × 10⁻¹⁶ Ω m² in the ab plane and 21.1 along c, with a harmonic mean of 25.2.", "The remaining notes are on the crystal's structure and ground state.", "The crystal lies 11 meV per atom above another structure of this formula, one from the Materials Project in space group Fm-3m."]}, "run_times": {"this_property": ["r²SCAN single point with band energies, 7 runs (4 atoms, 648 k-points): from 6 s to 20 s (both of those: bands at 320 k-points) on 4 vCPUs, summing to 80 s.", "r²SCAN single point with band energies, 4 runs (4 atoms, 648 k-points): from 5 s to 11 s (both of those: bands at 1,617 k-points) on 16 vCPUs, summing to 29 s.", "BoltzTraP2, band interpolation and Boltzmann transport, 4 runs (4 atoms): from 10 s (4 bands, 108 irreducible k-points) to 39 s (6 bands, 1,800 irreducible k-points) on 4 vCPUs (AMD EPYC), summing to 91 s.", "BoltzTraP2, band interpolation and Boltzmann transport (4 atoms, 6 bands, 4,851 irreducible k-points): 2.2 min on 32 vCPUs (AMD EPYC).", "Together these used 90 vCPU-minutes."]}}